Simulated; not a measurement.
{"material": "amorphous B₅₆La₃₇Si₇ oxynitride with 30% N", "nominal_atomic_percent": {"B": 23.99, "La": 15.85, "N": 17.15, "O": 40.02, "Si": 3.0}, "how_its_cells_were_made": "The learned potential PET-MAD-S 1.6 cooled 6 melts of about 98 atoms (starting temperature 3700 to 4400 K) at 100 to 120 K/ps, with its pressure corrected to DFT's, to 45% of their starting temperature, and then to 300 K in a few ps. VASP, in r²SCAN+rVV10 without spin, then relaxed each glass's atoms and volume at 0 K. Springs kept the hot anions from pairing. So fast a quench leaves more disorder than a real glass has, and the composition may really crystallise or unmix.", "caution": "Some of these results are doubtful; see the notes after them.", "cell": "Number 4 of 6. One cell's values scatter about the glass's.", "atoms_in_the_cell": {"B": 23, "La": 16, "N": 17, "O": 39, "Si": 3}, "structure": {"method": "A learned potential's quench, last relaxed in r²SCAN+rVV10 by our DFT code.", "cubic_cell_side_angstrom": 10.76, "positions_angstrom": {"B": [[0.15, 4.23, 2.16], [0.43, 6.52, 2.26], [7.94, 7.43, 3.23], [1.37, 3.3, 9.26], [7.33, 1.49, 8.73], [3.47, 4.33, 8.53], [6.07, 3.69, 3.49], [5.75, 9.26, 6.82], [4.31, 8.98, 8.74], [0.38, 2.69, 4.21], [9.4, 9.45, 3.18], [2.09, 10.46, 1.18], [0.83, 8.98, 10.0], [9.42, 0.82, 4.31], [8.84, 0.6, 1.86], [10.15, 8.97, 8.19], [8.19, 4.61, 7.33], [5.65, 2.22, 10.65], [3.41, 6.73, 7.85], [6.4, 7.38, 0.86], [1.07, 10.37, 7.04], [6.85, 6.02, 5.52], [8.46, 2.54, 3.19]], "La": [[6.4, 6.4, 8.66], [9.87, 1.83, 7.05], [1.6, 7.89, 4.89], [9.21, 7.74, 0.37], [3.39, 4.46, 5.57], [5.12, 7.17, 3.63], [8.72, 3.8, 10.58], [9.38, 5.05, 4.6], [2.97, 7.63, 0.46], [6.09, 10.27, 0.66], [8.53, 8.47, 6.01], [10.74, 1.01, 10.5], [6.08, 1.3, 5.26], [3.73, 1.17, 8.76], [2.63, 2.85, 1.67], [0.15, 5.96, 8.06]], "N": [[6.26, 1.38, 9.69], [8.47, 1.96, 1.86], [0.06, 9.36, 7.01], [10.24, 5.55, 2.14], [2.05, 4.35, 8.57], [0.79, 3.77, 3.37], [9.67, 2.27, 4.18], [9.51, 0.03, 3.08], [7.37, 3.18, 3.84], [1.61, 9.78, 0.05], [7.45, 6.83, 4.45], [1.18, 2.2, 5.3], [1.3, 7.5, 2.29], [9.23, 8.19, 3.42], [7.37, 7.45, 1.98], [7.78, 5.75, 6.57], [4.0, 7.61, 8.78]], "O": [[2.36, 6.84, 7.01], [4.32, 9.76, 9.86], [7.58, 4.21, 8.46], [10.76, 3.14, 9.11], [6.14, 9.76, 5.62], [1.95, 10.4, 5.93], [9.24, 7.98, 8.23], [2.01, 2.36, 10.07], [6.15, 3.48, 0.27], [0.25, 3.48, 1.02], [6.93, 8.11, 10.45], [5.93, 4.77, 2.58], [5.49, 10.69, 3.03], [5.1, 7.91, 1.29], [0.94, 7.64, 9.79], [6.54, 8.31, 7.38], [9.26, 5.86, 9.9], [8.67, 1.57, 9.18], [3.29, 10.02, 1.75], [1.17, 0.62, 7.97], [1.46, 0.81, 1.65], [3.74, 1.68, 6.29], [3.16, 0.83, 3.91], [10.41, 9.58, 9.45], [3.66, 8.97, 4.09], [4.09, 5.45, 7.87], [4.62, 9.69, 7.53], [8.68, 10.45, 0.84], [4.56, 1.72, 0.57], [8.94, 0.23, 5.42], [4.92, 3.21, 4.06], [3.11, 6.17, 4.3], [7.15, 1.43, 7.36], [10.58, 6.58, 5.74], [4.35, 3.36, 8.8], [3.83, 4.88, 0.95], [6.22, 5.96, 0.31], [5.54, 5.67, 5.5], [9.42, 4.09, 6.89]], "Si": [[3.94, 10.31, 3.25], [5.42, 4.74, 1.02], [2.47, 1.14, 5.4]]}}, "density": {"method": "The volume that VASP's r²SCAN+rVV10 gave after the learned potential's quench.", "known_error": "It was 4% from the measured density (root mean square) in 45 oxide glasses and dense films.", "g_per_cm3": 4.55}, "thermal_conductivity": {"method": "Calculated by the harmonic theory of Allen and Feldman, in r²SCAN+rVV10 without spin, by our plane-wave PAW DFT code. That relaxed the cell's atoms again at its volume, to 0.003 eV/Å, and found its force constants by perturbation theory, at 500 eV and Γ. They were interpolated to 4×4×4 wavevectors, with the long-ranged forces of the Born charges. A mode's diffusivity sums its couplings to the others by the heat flux, and we gave that sum's delta function a Gaussian's standard deviation of 1.4 meV, which is four spacings of the lower half of the modes. The modes have Bose–Einstein statistics, and the structure is frozen at every temperature. Anharmonicity, the long free paths of sound waves, any electrons' heat and a film's interfaces are left out.", "known_error": "It usually reads low, and it failed its check on films. For about 55 bulk oxide glasses at room temperature, it gave a median 0.8 of the measured value, and 0.65 to 1.1 for eight in ten. About a quarter of those were measured as diffusivities, which we multiplied by our own heat capacities. For 19 oxide and nitride films the median was 0.8 too, but that range was 0.5 to 1.6, and it predicted the changes between one laboratory's films no better than assuming none. In–Zn and In–Ga–Zn oxides read 0.45 to 0.75, and no oxide of Hf or Zr could be checked. Other temperatures are nearly unchecked, and the cold values can be much lower still, as Si₃N₄'s was at 100 K.", "cautions": ["Some of these results are doubtful; see the notes after them."], "at_300_k_w_per_m_k": 0.586, "along_x_y_and_z_at_300_k_w_per_m_k": [0.572, 0.579, 0.608], "by_temperature_w_per_m_k": {"100 K": 0.362, "150 K": 0.456, "200 K": 0.516, "250 K": 0.557, "300 K": 0.586, "400 K": 0.627, "500 K": 0.654, "600 K": 0.672}, "notes_on_the_results": {"cautions": ["In this cell, some interpolated modes away from Γ are imaginary, and are left out."]}}, "dielectric_response": {"method": "Perturbation theory in r²SCAN+rVV10 by our DFT code, on a shifted 2×2×2 mesh, with the ions' part from the harmonic modes at Γ. One soft mode can dominate that part in a cell.", "known_error": "These weren't themselves checked against measurements. In 356 oxide cells both constants were a median 2% above those of a method in VASP, whose static constant erred by about 25% against measured oxides. That one was 1.6 to 1.8 times too high for five of nine films with much La or Zr, and only 0.4 to 0.6 of the four highest measured constants, those of Nb₂O₅, SrTa₂O₆, LaLuO₃ and a bismuth borate.", "electronic_dielectric_constant": 3.82, "static_dielectric_constant": 17.8, "mean_born_charges_e": {"B": 2.07, "La": 4.12, "N": -2.37, "O": -2.14, "Si": 3.4}}, "notes_on_the_results": {"caution": ["In this cell, as last relaxed in r²SCAN+rVV10 by our DFT code, boron has only two neighbours within 2 Å at 2 of 23 sites. The learned potential's fast quench often leaves such atoms, which a real glass needn't have. In r²SCAN+rVV10, cells with them typically have a harmonic mode at 1,800 to 2,100 cm⁻¹, which cells without them lack."]}, "run_times": ["r²SCAN+rVV10 relaxation, perturbation theory with a field and Allen–Feldman sums in our DFT code (98 atoms): 398 s on 16 vCPUs (AMD EPYC)."]}